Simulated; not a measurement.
{"formula": "Ho4OsBr4", "space_group": "C2/c", "property": "relaxed structure and formation energy", "method": {"name": "r²SCAN+rVV10", "program": "our DFT code"}, "notes": ["A learned potential took the relaxation's first steps, and DFT finished it. No distortion of lower symmetry was looked for, except any that an order of spins or orbitals brings, so the crystal may be unstable against one.", "The values with spin–orbit coupling rest on a further run, with no atom moved. All the others leave it out.", "The hull is built from a list of measured and predicted phases of these elements, in the same method. Most of those were relaxed by a learned potential and then loosely by DFT, which in a few left the potential's cell as it was.", "A label such as Ho1 counts that element's sites, in the structure's order.", "Our list of phases has no other structure of this formula, so none was compared.", "Ho is calculated as trivalent, with its 4f electrons held in the core, so their moment and levels are left out. Its PAW file is pslibrary's, regenerated with an added f projector that was set by agreement with VASP.", "Holding 4f in the core leaves false steps in formation energy from one lanthanide to the next. The energy above the hull mostly cancels these steps. A frozen 4f shell overstates the lanthanides' contraction. In our r²SCAN tests against measured cells, insulators' volumes were typically 2% too large with Pr or Nd and 1 to 2% too small with Dy to Tm, against 0.5% too large with Y, La or Lu.", "With spin–orbit coupling a gap in r²SCAN+rVV10 is usually too narrow, so it needn't be nearer the real one than the gap without.", "Its values with spin–orbit coupling are our DFT code's without it, plus the changes that VASP finds in r²SCAN, since our DFT code can't add it with our PAW files that hold 4f electrons in the core."], "caution": "Some of these results are doubtful; see the notes after them.", "structure": {"cell": {"a": 12.424, "b": 12.309, "c": 6.495, "beta": 90.92}, "sites": [["Ho", "8f", 0.0763, 0.1755, 0.4901], ["Ho", "8f", 0.1744, 0.0763, 0.0098], ["Os", "4e", 0, 0.9945, 0.25], ["Br", "8f", 0.1179, 0.3042, 0.0917], ["Br", "8f", 0.1935, 0.3884, 0.5937]], "relaxed_in": "r²SCAN+rVV10", "before_relaxation": {"source": "a guess, made by putting other elements into another crystal's structure, and relaxing or resizing it with learned potentials", "space_group": "C2/c", "cell": {"a": 12.673, "b": 12.525, "c": 6.65, "beta": 90.86}, "sites": [["Ho", "8f", 0.076, 0.1749, 0.493], ["Ho", "8f", 0.1732, 0.0761, 0.0104], ["Os", "4e", 0, 0.9963, 0.25], ["Br", "8f", 0.1186, 0.3024, 0.09], ["Br", "8f", 0.1959, 0.3872, 0.5929]]}}, "values": {"formation_energy_eV_per_atom": -1.489, "energy_above_hull_meV_per_atom": 0, "band_gap_eV": 0.89, "gap_is_direct": false, "least_direct_gap_eV": 0.92, "density_g_per_cm3": 7.82, "volume_Å3_per_atom": 27.59, "magnetic_order_without_4f_moments": "none", "formation_energy_with_spin_orbit_eV_per_atom": -1.487, "band_gap_with_spin_orbit_eV": 0.74, "least_direct_gap_with_spin_orbit_eV": 0.78, "dimensions_of_bonding": 3, "is_polar": false, "nearest_neighbours_Å": {"Ho–Os": 2.86, "Ho–Br": 2.92}, "neighbours": {"Ho1": "2 Os at 2.86 and 2.87 Å, 4 Br at 2.93 to 3.08 Å and 4 Ho at 3.33 to 3.62 Å", "Ho2": "2 Os at 2.86 and 2.87 Å, 4 Br at 2.92 to 3.06 Å and 3 Ho (1 at 3.33, 1 at 3.35 and 1 at 3.58 Å)", "Os": "8 Ho (4 at 2.86 and 4 at 2.87 Å) and 2 Os at 3.25 Å", "Br1": "4 Ho at 2.93 to 3.08 Å", "Br2": "4 Ho at 2.92 to 3.07 Å"}, "lowest_mixture_of_other_formulas": [{"formula": "Ho6OsBr10", "space_group": "P-1", "share_of_atoms": 0.756, "formation_energy_eV_per_atom": -1.77, "structure_is_by_analogy": true}, {"formula": "Ho5Os2", "space_group": "C2/c", "share_of_atoms": 0.156, "formation_energy_eV_per_atom": -0.314, "structure_is_by_analogy": true}, {"formula": "Ho3Os", "space_group": "Pnma", "share_of_atoms": 0.089, "formation_energy_eV_per_atom": -0.3, "structure_is_from": "the Materials Project"}], "energy_above_that_mixture_meV_per_atom": -77}, "notes_on_the_results": {"notes": ["Through its 4 Br, Ho1 shares edges with 3 Ho, and corners with 6 Ho (Ho–Br–Ho 68 to 157°). Through its 4 Br, Ho2 shares edges with 2 Ho, and corners with 8 Ho (Ho–Br–Ho 68 to 157°). That count leaves out Os.", "The formation energy is relative to hcp Ho (taken without spin, though weak 5d moments would lower that metal by about 20 meV per atom in r²SCAN with 4f frozen), hcp Os and solid Br₂.", "The relaxed crystal is itself among the listed phases, one built by analogy with a form of Er₄OsBr₄.", "No lower state came from starting with parallel or opposed spins.", "The band gap is indirect, from the zone-boundary point k = (1, 0, 0) to a point near k = (0.44, 0, 0.01). At their nearest, the two edges' k-points lie 0.28 Å⁻¹ apart. The least direct gap lies at a point near k = (0.55, 0, 0.01). Here k is in the reciprocal axes of the conventional cell.", "In VASP's r²SCAN, the gap with spin–orbit coupling is 0.76 eV, against 0.92 eV without it. Its band edges weren't searched for again with spin–orbit coupling, so its gap with that may be too wide.", "At its size, the gap in r²SCAN+rVV10 is typically 20 to 40% too narrow, by our tests, and can be under half the real one."], "on_the_method": {"known_error": "On compounds with a large volume per atom in our tests, it missed measured formation enthalpies by 0.06 eV per atom and volumes by 1.7% on average. Its competing phases and elements may have used any of our builds. Put on one zero, their energies agreed within 0.13 meV per atom in nine of ten, but about one magnetic run in fifty ended in another state."}}, "run_times": {"relaxation_and_ground_state": ["The learned potential PET-OMat, first guess at the structure, which DFT may not use (18 atoms): 11 s on 4 vCPUs (AMD EPYC).", "Our DFT code, r²SCAN+rVV10 single point, 4 runs (18 atoms): from 7 s (24 k-points, spin-polarised, light settings) to 16 s (24 k-points, spin-polarised) on 16 vCPUs, summing to 46 s.", "Our DFT code, r²SCAN+rVV10 single point (18 atoms, 24 k-points, light settings): 31 s on 4 vCPUs (Intel Xeon).", "Our DFT code, r²SCAN+rVV10 relaxation (18 atoms, 40 k-points, 6 steps): 23 s on 16 vCPUs (Intel Xeon).", "Our DFT code, r²SCAN+rVV10 single point with band energies, 3 runs (18 atoms, 48 k-points): from 20 s (bands at 47 k-points) to 30 s (bands at 84 k-points) on 16 vCPUs (Intel Xeon), summing to 79 s."]}}